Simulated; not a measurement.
{"formula": "KCeAuS3", "space_group": "Cmcm", "property": "electric field gradients and quadrupole couplings", "method": {"name": "r²SCAN+rVV10", "program": "dft", "known_error": "These runs use's own PAW data, which differ from the ground state's."}, "notes": ["The gradients are for atoms at rest. Vzz is the tensor's principal value of largest size. A coupling is the size of eQVzz/h, for the isotope's tabulated quadrupole moment Q (Stone, IAEA, INDC(NDS)-0833, 2021). A site's number counts its element's sites in the structure's order.", "Spin–orbit coupling is left out, which can move the gradients at and beside Ce and Au. In our tests it moved some heavy elements' by next to nothing, and Bi's in Bi₂Se₃ by over half.", "The remaining notes are on the crystal's structure and ground state.", "r²SCAN leaves the 4f electron of trivalent Ce at the Fermi level, which can make an insulator a metal. A partly filled 4f shell has several states in r²SCAN, and a calculation can end in one that is up to 0.1 eV per atom above the lowest.", "With spin–orbit coupling a gap in r²SCAN+rVV10 is usually too narrow, so it needn't be nearer the real one than the gap without."], "caution": "Some of these results are doubtful; see the notes after them.", "values": {"sites": {"K": {"Vzz_1e21_V_per_m2": -0.6, "asymmetry": 0.29, "isotope": "39K", "quadrupole_coupling_size_MHz": 0.874, "highest_NQR_line_MHz": 0.443}, "Ce": {"Vzz_1e21_V_per_m2": 8.79, "asymmetry": 0.24}, "Au": {"Vzz_1e21_V_per_m2": -18.1, "asymmetry": 0.25, "Vzz_axis": "along c", "isotope": "197Au", "quadrupole_coupling_size_MHz": 240, "highest_NQR_line_MHz": 121}, "S1": {"Vzz_1e21_V_per_m2": -5.61, "asymmetry": 0.85, "isotope": "33S", "quadrupole_coupling_size_MHz": 9.42, "highest_NQR_line_MHz": 5.25}, "S2": {"Vzz_1e21_V_per_m2": 8.98, "asymmetry": 0.0, "isotope": "33S", "quadrupole_coupling_size_MHz": 15.1, "highest_NQR_line_MHz": 7.53}}}, "structure": {"cell": {"a": 4.095, "b": 13.785, "c": 10.43}, "sites": [["K", "4c", 0, 0.2594, 0.25], ["Ce", "4a", 0, 0, 0], ["Au", "4c", 0, 0.5538, 0.25], ["S", "4c", 0, 0.9356, 0.25], ["S", "8f", 0, 0.3695, 0.5426]], "relaxed_in": "r²SCAN+rVV10", "starting_structure": "a calculated one, made by putting other elements into a structure from the Materials Project or the Crystallography Open Database and relaxing it with the learned potential PET-OMat"}, "ground_state": {"method": "r²SCAN+rVV10", "program": "dft", "energy_above_hull_meV_per_atom": 17, "magnetic_order": "none"}, "notes_on_the_results": {"notes": ["By Löwdin's projections in the DFT code, Au's d orbitals hold 9.64 electrons, and dxy + dx²−y² − (dxz + dyz)/2 − dz² is +0.11, with z along the axis of Vzz. These counts move charge from anions to cations, so they compare only between sites with like neighbours, and to about 0.03 electron. A positive imbalance makes Vzz more positive, but uneven p orbitals, which aren't counted, often outweigh it.", "The gradient at Au is less sure than the known error says. Those of linear gold(I) were 11 to 38% too small, and those of square-planar gold(III) up to 1.9 mm/s off, most of all where the measured one is near zero.", "Where the asymmetry is near 1, Vzz's sign and axis say little.", "The remaining notes are on the crystal's structure and ground state.", "At its size, the gap in r²SCAN+rVV10 is typically 20 to 40% too narrow, by our tests, and can be under half the real one.", "Its Ce comes out tetravalent, with no moment, which is doubtful in a compound without N, O, F or Cl: in our tests Ce was trivalent in all 30 such compounds that had a gap and a measured structure, though most of their formulas ask for that. So the real crystal, if it exists, may have moments on Ce, and then a narrower gap or none, whatever the method's usual error."]}, "run_times": {"this_property": ["r²SCAN+rVV10 single point with electric field gradients (12 atoms, 144 k-points): 36 s on 4 vCPUs (Intel Xeon).", "r²SCAN+rVV10 single point (12 atoms, 144 k-points): 85 s on 4 vCPUs (Intel Xeon).", "Together these used 8.1 vCPU-minutes."]}}